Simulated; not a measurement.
{"formula": "Nb4Pt5Sn5", "space_group": "I-4", "property": "band gap under pressure", "method": {"name": "r²SCAN, from cells of slightly less and more volume with the shape and atoms relaxed, at 0 K", "program": "dft", "known_error": "In our tests of r²SCAN on nine mostly stiff crystals without moments, the gap's dE/d ln V was on average 1.0 eV from the measured one and its dE/dP 7 meV per GPa, though a soft crystal's error per GPa can be many times that."}, "notes": ["The slopes leave out spin–orbit coupling, which can change them.", "The remaining notes are on the crystal's structure and ground state.", "In an intermetallic compound, boride, carbide or silicide of a transition metal, the gap in r²SCAN can be too wide as well as too narrow."], "caution": "Some of these results are doubtful; see the notes after them.", "structure": {"cell": {"a": 9.83, "c": 6.246}, "sites": [["Nb", "8g", 0.0985, 0.199, 0.2532], ["Pt", "2a", 0, 0, 0], ["Pt", "8g", 0.108, 0.7147, 0.4749], ["Sn", "2c", 0, 0.5, 0.25], ["Sn", "8g", 0.0873, 0.2204, 0.7589]], "relaxed_in": "r²SCAN", "starting_structure": "a calculated one from the Open Quantum Materials Database"}, "values": {"gap_slope_with_pressure_meV_per_GPa": 3.6, "gap_slope_with_log_volume_eV": -0.54, "least_direct_gap_slope_with_log_volume_eV": -0.76, "hydrostatic_bulk_modulus_GPa": 150}, "ground_state": {"method": "r²SCAN", "program": "dft", "energy_above_hull_meV_per_atom": 0, "band_gap_eV": 0.95, "band_gap_with_spin_orbit_eV": 0.95, "magnetic_order": "none"}, "notes_on_the_results": {"notes": ["With 2% less and more volume (steps of 0.02 in ln V), and the shape and atoms relaxed, the pressure changes by +3.15 and −2.85 GPa, which is a bulk modulus of 150 GPa. Each 1% of volume changes a by 0.35% and c by 0.31%.", "The r²SCAN gap changes by +10 meV when squeezed and by −11 meV when stretched, so dE/d ln V is −0.54 eV and dE/dP is 3.6 meV per GPa.", "The least direct gap changes by +14 meV when squeezed and by −16 meV when stretched, so its dE/d ln V is −0.76 eV and its dE/dP is 5.1 meV per GPa.", "A slope of under 1 eV in the volume is within the method's error, so even its sign is unsure."]}, "run_times": {"this_property": ["r²SCAN relaxation in a fixed cell, 5 runs (14 atoms, 160 k-points): from 16 s (3 steps) to 42 s (4 steps) on 16 vCPUs (Intel Xeon), summing to 2.6 min.", "r²SCAN single point with band energies, 3 runs (14 atoms, 96 k-points, bands at 40 k-points): 16 to 33 s each on 16 vCPUs (Intel Xeon), summing to 68 s.", "Together these used 60 vCPU-minutes."]}}